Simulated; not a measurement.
{"formula": "ZnGeN2", "space_group": "Pna2_1", "property": "relaxed structure and ground state", "method": {"name": "vdW-DF3-opt2", "program": "VASP 6.6.1", "in_general": "The crystal is relaxed with density functional theory in VASP, a plane-wave PAW code, using vdW-DF3-opt2, a nonlocal van der Waals functional, with spin. DFT starts from a learned potential's guess (PET-MAD or PET-OMat) where that lies near the starting structure, and from the starting structure too where the guess goes far. A few collinear magnetic orders are tried wherever a moment survives, and the relaxation keeps the starting symmetry unless such an order lowers it. All this is at 0 K, for perfectly ordered crystals, without zero-point energy, spin–orbit coupling or a Hubbard U. VASP gives the energies, forces and stresses, and our own optimiser moves the atoms and the cell, with the stress corrected for the finite cutoff."}, "values": {"volume_Å3_per_atom": 11.49, "density_g_per_cm3": 6.0, "formation_energy_eV_per_atom": -0.321, "band_gap_eV": 1.76, "least_direct_gap_eV": 1.76, "magnetic_order": "none"}, "structure": {"cell": {"a": 5.471, "b": 6.444, "c": 5.217}, "sites": [["Zn", "4a", 0.0839, 0.1247, 0], ["Ge", "4a", 0.077, 0.6254, 0.0003], ["N", "4a", 0.067, 0.611, 0.3596], ["N", "4a", 0.0971, 0.1393, 0.3911]], "relaxed_in": "vdW-DF3-opt2", "starting_structure": "a measured one from the Crystallography Open Database", "before_relaxation": {"space_group": "Pna2_1", "cell": {"a": 5.454, "b": 6.441, "c": 5.194}, "sites": [["Zn", "4a", 0.083, 0.12, 0], ["Ge", "4a", 0.083, 0.625, 0], ["N", "4a", 0.07, 0.615, 0.365], ["N", "4a", 0.095, 0.14, 0.385]]}}, "measured": ["Measured at an unlisted temperature: a = 5.454 Å, b = 6.441 Å and c = 5.194 Å (Wintenberger et al., Materials Research Bulletin 8, 1049, 1973; COD 1528213). The relaxed volume is 0.8% larger. In the measured cell, the relaxed fractional coordinates put every atom within 0.05 Å of its measured place."], "notes_on_the_results": {"notes": ["Relaxed ZnGeN₂: space group Pna2_1, 16 atoms in the primitive cell, 11.49 Å³ per atom, 6.00 g/cm³", "Neighbours: Zn has 4 N (1 at 2.03, 1 at 2.04 and 2 at 2.05 Å) [ZnN₄ tetrahedron, angles 107 to 114°]. Ge has 4 N (2 at 1.87 and 2 at 1.88 Å) [GeN₄ tetrahedron]. N1 has 2 Ge at 1.87 and 1.88 Å and 2 Zn at 2.03 and 2.05 Å. N2 has 2 Ge at 1.87 and 1.88 Å and 2 Zn at 2.04 and 2.05 Å. The shortest Zn–Ge distance is 3.14 Å, Ge–Ge 3.17 Å and Zn–Zn 3.18 Å.", "Formation energy: −0.321 eV per atom, from hcp Zn (space group P6_3/mmc), Ge (space group Fd-3m) and N₂ molecules.", "Magnetism: no moments survive from a start with parallel spins.", "Band gap (vdW-DF3-opt2): 1.76 eV, direct, at Γ."]}, "run_times": {"this_calculation": ["VASP, vdW-DF3-opt2 single point, 2 runs (16 atoms): 49 s (36 k-points, spin-polarised, light settings) and 66 s (120 k-points) on 32 vCPUs (AMD EPYC).", "The learned potential PET-OMat, finite-difference Hessian to precondition DFT's relaxation (16 atoms): 10 s on 4 vCPUs (AMD EPYC).", "VASP, vdW-DF3-opt2 relaxation (16 atoms, 36 k-points, 7 steps): 3.4 min on 32 vCPUs (AMD EPYC).", "VASP, vdW-DF3-opt2 single point with band energies (16 atoms, 54 k-points, bands at 97 k-points): 1.9 min on 32 vCPUs (AMD EPYC).", "Together these used 3.9 vCPU-hours."]}}